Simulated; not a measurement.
{"formula": "Na4Y3NpSe8", "space_group": "R-3m", "property": "effective masses", "method": {"name": "r²SCAN+rVV10 without spin–orbit coupling or phonons, as the bare bands' conductivity masses, averaged over each edge's carriers at 300 K", "program": "The DFT code and BoltzTraP2 26.3.1", "known_error": "We have no test on magnets or on f bands, whose masses depend strongly on the functional."}, "notes": ["A carrier's mass is the harmonic mean over directions.", "The distance to the next band is the least at one k-point, among the states within 0.1 eV of the edge.", "The masses are averaged over magnetic domains.", "The moments are held in their order, which a real crystal may have lost at 300 K. Another order, even of nearly the same energy, can halve or double a heavy mass.", "Values are capped at 50 mₑ. A heavier mass is only rough, and the interpolation's noise can make it far too light.", "The calculated cell is nearly 8 copies of a smaller one. That folds the bands, so the next band can be the same one, brought from another wavevector.", "In reality an actinide's 5f bands are much changed by spin–orbit coupling and by correlation, which are left out, so the figures for any edge that is made of them are only a rough guide.", "The remaining notes are on the crystal's structure and ground state.", "A partly filled 5f shell has several states in r²SCAN, and a calculation can end in one that is up to 0.1 eV per atom above the lowest, with another gap and another ranking of the magnetic orders.", "The ground state's moments on neptunium are the spins alone, without the orbital moments that spin–orbit coupling brings. The real moments on neptunium, and their order, may be quite different, or they may vanish.", "r²SCAN puts the filled 5f levels of neptunium too high and the empty ones too low, so the real gap may be much wider than r²SCAN's.", "With spin–orbit coupling a gap in r²SCAN+rVV10 is usually too narrow, so it needn't be nearer the real one than the gap without.", "r²SCAN+rVV10 can choose the wrong magnetic order, or give one to a crystal that really has none."], "caution": "Some of these results are doubtful; see the notes after them.", "values": {"electron_mass_mₑ": 0.56, "electron_masses_by_direction_mₑ": {"in the ab plane": 0.5, "along c": 0.74}, "electron_density_of_states_mass_mₑ": 1.1, "effective_density_of_conduction_states_at_300_K_per_cm3": 2.8e+19, "distance_to_the_next_conduction_band_of_its_spin_eV": 0.0, "hole_mass_mₑ": 1.6, "hole_masses_by_direction_mₑ": {"in the ab plane": 1.1, "along c": "over 50"}, "hole_density_of_states_mass_mₑ": 4.8, "effective_density_of_valence_states_at_300_K_per_cm3": 2.7e+20, "distance_to_the_next_valence_band_of_its_spin_eV": 0.05}, "structure": {"cell": {"a": 8.295, "c": 20.569}, "sites": [["Na", "3a", 0, 0, 0], ["Na", "9e", 0.5, 0, 0], ["Y", "9d", 0.5, 0, 0.5], ["Np", "3b", 0, 0, 0.5], ["Se", "6c", 0, 0, 0.2443], ["Se", "18h", 0.1636, 0.8364, 0.0884]], "relaxed_in": "r²SCAN+rVV10", "starting_structure": "a calculated one from the Alexandria database"}, "ground_state": {"method": "r²SCAN+rVV10", "program": "dft", "energy_above_hull_meV_per_atom": 3, "magnetic_order": "antiferromagnetic"}, "notes_on_the_results": {"notes": ["Holes: 1.05 mₑ in the ab plane and 320 along c, with a harmonic mean of 1.58. Their density-of-states mass, with all bands and valleys, is 4.82 mₑ. At the edge's own wavevector, the next band of its spin lies 0.12 eV lower. Among the states within 0.1 eV of the edge, that vertical distance falls to about 0.05 eV.", "The gap of these bands, 1.12 eV, is well under HSE06's, 1.96, so their edges may be other states than the real ones, or have other shapes.", "The remaining notes are on the crystal's structure and ground state.", "The spins lie 8.3 Å or more apart and hardly couple, so they would be paramagnetic at all but the lowest temperatures.", "The ground state's band edges weren't searched for again with spin–orbit coupling, so its gap with that may be too wide."]}, "run_times": {"this_property": ["r²SCAN+rVV10 single point with band energies, 7 runs (32 atoms, 64 k-points, spin-polarised): from 6.6 min (bands at 1 k-point) to 21 min (bands at 320 k-points) on 16 vCPUs (Intel Xeon), summing to 89 min.", "BoltzTraP2, band interpolation and Boltzmann transport (32 atoms, 16 bands, 693 irreducible k-points): 18 s on 4 vCPUs (AMD EPYC).", "Together these used 24 vCPU-hours."]}}